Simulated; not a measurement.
{"formula": "C15H10BF2N3O2", "space_group": "P-1", "property": "band gap", "method": {"name": "HSE06, without phonons or spin–orbit coupling, but for the values that name the coupling", "program": "dft", "known_error": ""}, "notes": ["Coordinates of k are in the reciprocal axes of the conventional cell."], "structure": {"cell": {"a": 7.862, "b": 7.844, "c": 10.808, "alpha": 87.73, "beta": 83.81, "gamma": 73.02}, "sites": [["C", "2i", 0.0088, 0.0076, 0.2473], ["C", "2i", 0.044, 0.1942, 0.4216], ["C", "2i", 0.0438, 0.5764, 0.1429], ["C", "2i", 0.0634, 0.825, 0.2208], ["C", "2i", 0.1185, 0.0809, 0.3203], ["C", "2i", 0.1522, 0.2621, 0.4867], ["C", "2i", 0.1427, 0.8804, 0.8017], ["C", "2i", 0.1928, 0.5284, 0.2107], ["C", "2i", 0.2058, 0.6838, 0.2606], ["C", "2i", 0.217, 0.6936, 0.7961], ["C", "2i", 0.3029, 0.0362, 0.2857], ["C", "2i", 0.3343, 0.2154, 0.4495], ["C", "2i", 0.3537, 0.6476, 0.8731], ["C", "2i", 0.3619, 0.8066, 0.9239], ["C", "2i", 0.4117, 0.1026, 0.3502], ["H", "2i", 0.0108, 0.5087, 0.9065], ["H", "2i", 0.098, 0.7727, 0.5496], ["H", "2i", 0.0968, 0.3493, 0.5654], ["H", "2i", 0.1749, 0.6046, 0.7413], ["H", "2i", 0.2795, 0.3949, 0.2199], ["H", "2i", 0.3035, 0.6957, 0.3199], ["H", "2i", 0.361, 0.9517, 0.2065], ["H", "2i", 0.4381, 0.5153, 0.8905], ["H", "2i", 0.4523, 0.8258, 0.9873], ["H", "2i", 0.4459, 0.9307, 0.676], ["B", "2i", 0.208, 0.1451, 0.9073], ["O", "2i", 0.3814, 0.4015, 0.5943], ["O", "2i", 0.3879, 0.7696, 0.513], ["N", "2i", 0.0336, 0.247, 0.8516], ["N", "2i", 0.2367, 0.9459, 0.881], ["N", "2i", 0.4502, 0.288, 0.5149], ["F", "2i", 0.1954, 0.1752, 0.0343], ["F", "2i", 0.3505, 0.2013, 0.8489]], "relaxed_in": "r²SCAN+rVV10", "starting_structure": "a measured one from the Crystallography Open Database"}, "values": {"band_gap_eV": 2.15, "gap_type": "direct", "valence_top_at": "zone-boundary point k = (0.5, 0, 0)", "conduction_bottom_at": "zone-boundary point k = (0.5, 0, 0)", "least_direct_gap_eV": 2.15, "band_gap_with_spin_orbit_eV": 2.15}, "ground_state": {"method": "r²SCAN+rVV10", "program": "dft", "energy_above_hull_meV_per_atom": 343, "band_gap_eV": 1.62, "magnetic_order": "none"}, "notes_on_the_results": {"notes": ["The valence bands are as high at the zone-boundary point k = (0.5, 0, 0.5), to within 0.01 eV.", "Spin–orbit coupling doesn't change the gap in r²SCAN on this structure, and so is taken not to change HSE06's.", "The remaining notes are on the crystal's structure and ground state.", "Its volume ends 7% smaller than in the measured structure from which it began. The calculation leaves out thermal and zero-point expansion."]}, "run_times": {"this_property": ["HSE06 single point with band energies (66 atoms, 18 k-points, bands at 6 k-points): 88 s on 32 vCPUs (Intel Xeon).", "r²SCAN single point, 2 runs (66 atoms): 17 s (18 k-points) and 55 s (64 k-points) on 16 vCPUs (Intel Xeon).", "r²SCAN single point with band energies, 3 runs (66 atoms, 18 k-points): from 14 s (bands at 45 k-points) to 95 s (bands at 87 k-points) on 16 vCPUs, summing to 2.2 min.", "r²SCAN+SOC single point with band energies (66 atoms, 18 k-points, with a search for the band edges over many further k-points): 55 s on 16 vCPUs (Intel Xeon).", "Together these used 1.9 vCPU-hours.", "Of these, the runs added for a study of the band edges with spin–orbit coupling (methods run: r²SCAN, r²SCAN+SOC) used 69 vCPU-minutes.", "A calculation may also rest on runs that weren't added for it."]}}